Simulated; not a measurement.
{"formula": "Pd8In2Se", "space_group": "P4/mmm", "property": "band gap", "method": {"name": "HSE06, without phonons or spin–orbit coupling, but for the values that name the coupling", "program": "dft", "known_error": "In our tests HSE06 closed several narrow gaps, of up to 0.3 eV, and an optical one of 0.75 eV. A zero can also be false where the real crystal has a lower symmetry."}, "notes": ["The calculation keeps the crystal's symmetry, so it could miss a gap that needs orbitals or charges to order, or atoms to pair."], "structure": {"cell": {"a": 4.031, "c": 11.032}, "sites": [["Pd", "2e", 0, 0.5, 0.5], ["Pd", "2g", 0, 0, 0.3204], ["Pd", "4i", 0, 0.5, 0.1414], ["In", "2h", 0.5, 0.5, 0.3232], ["Se", "1a", 0, 0, 0]], "relaxed_in": "r²SCAN", "starting_structure": "a calculated one from the Materials Project"}, "values": {"band_gap_eV": 0.0, "band_gap_with_spin_orbit_eV": 0.0}, "ground_state": {"method": "r²SCAN", "program": "dft", "energy_above_hull_meV_per_atom": 0, "band_gap_eV": 0.0, "magnetic_order": "none"}, "notes_on_the_results": {"notes": ["When HSE06 is made self-consistent with spin–orbit coupling, there is still no gap."]}, "run_times": {"this_property": ["HSE06 single point with band energies (11 atoms, 147 k-points, bands at 8 k-points): 2.8 min on 16 vCPUs (AMD EPYC).", "HSE06 single point (11 atoms, 147 k-points): 44 s on 16 vCPUs (AMD EPYC).", "r²SCAN+SOC single point with band energies (11 atoms, 144 k-points, with a search for the band edges over many further k-points): 31 s on 16 vCPUs (AMD EPYC).", "HSE06+SOC single point with band energies (11 atoms, 147 k-points, bands at 3 k-points): 9.8 min on 32 vCPUs (AMD EPYC).", "Together these used 6.3 vCPU-hours."]}}